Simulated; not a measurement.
{"formula": "FrNiPdF5", "space_group": "Imma", "property": "relaxed structure and formation energy", "method": {"name": "r²SCAN+U (U = 2.4 eV on Ni)", "program": "dft", "known_error": "On oxides and halides with a U in our tests, it missed measured formation enthalpies by 0.03 eV per atom and volumes by 1% on average."}, "notes": ["DFT took every step of the relaxation. No distortion of lower symmetry was looked for, except any that an order of spins or orbitals brings, so the crystal may be unstable against one.", "The values with spin–orbit coupling rest on a further run, with no atom moved and the spins started along c. All the others leave it out.", "The hull is built from a list of measured and predicted phases of these elements, in the same method. Most of those were relaxed by a learned potential and then loosely by DFT, which in a few left the potential's cell as it was.", "The energies of the metals with a U, and of O₂, F₂ and Cl₂, each have a shift that is fitted to measured formation enthalpies.", "In our tests on fluorides of Cr and Co, the method favoured the metal's higher valence by about 0.2 eV per metal atom, which bears on the energy above the hull.", "A label such as F1 counts that element's sites, in the structure's order.", "Our list of phases has no other structure of this formula, so none was compared.", "Nearly all the compounds of Fr from which the hull is built are copies of like elements' compounds, so a missing competing phase is likelier than usual.", "Francium has no stable isotope, so this crystal is radioactive.", "In our tests on five chlorides and bromides, the gap in r²SCAN with a U was up to 1.5 eV too narrow. We have tested no fluoride, whose gap may be several eV too narrow.", "r²SCAN+U can choose the wrong magnetic order, or give one to a crystal that really has none."], "values": {"formation_energy_eV_per_atom": -2.189, "energy_above_hull_meV_per_atom": 0, "band_gap_eV": 1.31, "gap_is_direct": false, "least_direct_gap_eV": 1.37, "density_g_per_cm3": 6.03, "volume_Å3_per_atom": 16.62, "magnetic_order": "antiferromagnetic", "kind_of_order_is_decided_in_this_method": true, "net_moment_μB_per_formula_unit": 0.0, "formation_energy_with_spin_orbit_eV_per_atom": -2.19, "band_gap_with_spin_orbit_eV": 1.29, "dimensions_of_bonding": 3, "is_polar": false, "nearest_neighbours_Å": {"Pd–F": 1.97, "Ni–F": 2.01, "Fr–F": 3.01}, "neighbours": {"Fr": "11 F at 3.01 to 3.46 Å [4 more F at 3.90 Å]", "Ni": "6 F (4 at 2.01 and 2 at 2.02 Å) [NiF₆ octahedron, angles 85 to 95°]", "Pd": "4 F at 1.97 Å [PdF₄ square]", "F1": "2 Ni at 2.02 Å (138° apart) and 3 Fr (1 at 3.28 and 2 at 3.39 Å)", "F2": "1 Pd at 1.97 Å, 1 Ni at 2.01 Å (Pd–F–Ni 133°) and 2 Fr at 3.01 and 3.46 Å"}, "shortest_distances_of_other_pairs_Å": {"Pd–Pd": 3.34, "Ni–Pd": 3.65, "Ni–Ni": 3.77}, "lowest_mixture_of_other_formulas": [{"formula": "Fr2PdF6", "space_group": "Fm-3m", "share_of_atoms": 0.562, "formation_energy_eV_per_atom": -2.334, "structure_is_by_analogy": true}, {"formula": "NiF2", "space_group": "P4_2/mnm", "share_of_atoms": 0.375, "formation_energy_eV_per_atom": -2.309, "structure_is_from": "the Materials Project"}, {"formula": "Pd", "share_of_atoms": 0.062}], "energy_above_that_mixture_meV_per_atom": -10}, "structure": {"cell": {"a": 6.677, "b": 7.549, "c": 10.549}, "sites": [["Fr", "4e", 0, 0.25, 0.6212], ["Ni", "4a", 0, 0, 0], ["Pd", "4c", 0.25, 0.25, 0.25], ["F", "4e", 0, 0.25, 0.9318], ["F", "16j", 0.221, 0.0635, 0.1205]], "relaxed_in": "r²SCAN+U (U = 2.4 eV on Ni)", "before_relaxation": {"source": "a guess, made by putting other elements into another crystal's structure, with its cell estimated from like compounds, by learned potentials and a fit to DFT's volumes", "space_group": "Imma", "cell": {"a": 6.599, "b": 7.528, "c": 10.642}, "sites": [["Fr", "4e", 0, 0.25, 0.6157], ["Ni", "4a", 0, 0, 0], ["Pd", "4c", 0.25, 0.25, 0.25], ["F", "4e", 0, 0.25, 0.9324], ["F", "16j", 0.2255, 0.0614, 0.1192]]}}, "notes_on_the_results": {"notes": ["Through its 6 F, Ni shares corners with 2 Ni (Ni–F–Ni 138°) and 4 Pd. Through its 4 F, Pd shares corners with 4 Ni. That count leaves out Fr.", "The formation energy is relative to bcc Fr (a calculated form, as the solid has never been made), Ni's fitted energy, fcc Pd (ferromagnetic in r²SCAN, unlike the real metal; the moments lower that metal by about 10 meV per Pd atom) and F₂'s fitted energy.", "The relaxed crystal is itself among the listed phases, one built by analogy with a form of CsNiPdF₅.", "Occupations of the d shells' natural orbitals, out of 1 for each spin, with U = 2.4 eV on Ni: Ni, majority 1.00 × 3, 0.99 × 2 and minority 1.00 × 2, 0.99, 0.11, 0.10.", "The band gap is indirect, from Γ to the zone-boundary point k = (0, 0, 1). The least direct gap lies at Γ. Here k is in the reciprocal axes of the conventional cell."]}, "run_times": {"relaxation_and_ground_state": ["r²SCAN+U single point, 7 runs (16 atoms): from 29 s (45 k-points, light settings) to 66 s (45 k-points, spin-polarised) on 4 vCPUs (Intel Xeon), summing to 5.4 min.", "r²SCAN+U single point, 8 runs (spin-polarised): from 17 s (32 atoms, 24 k-points, light settings) to 97 s (16 atoms, 144 k-points) on 16 vCPUs (Intel Xeon), summing to 5.5 min.", "r²SCAN+U relaxation (16 atoms, 45 k-points, spin-polarised, 6 steps): 1.8 min on 16 vCPUs (Intel Xeon).", "r²SCAN+U single point with band energies, 2 runs (16 atoms, 144 k-points, spin-polarised): 36 s (bands at 10 k-points) and 59 s (bands at 77 k-points) on 16 vCPUs (Intel Xeon).", "r²SCAN+U single point with band energies (16 atoms, 3×3×3 k-mesh, bands at 12 k-points, spin-polarised): 70 s on 4 vCPUs (Intel Xeon).", "r²SCAN+U+SOC single point with band energies (16 atoms, 3×3×3 k-mesh, bands at 12 k-points): 1.7 min on 16 vCPUs (Intel Xeon).", "Together these used 3.2 vCPU-hours."]}}